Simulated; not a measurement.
{"material": "amorphous SiO₂/largely crystalline HfO₂ with an oxide layer of 75% Te and 25% Sr", "family": "dipole layers between amorphous silica and largely crystalline hafnia", "design": {"dopant": "Sr", "codopant": "Te", "share": 75}, "added_cations_1e14_per_cm2": {"Sr": 1.81, "Te": 5.44}, "method": "Learned potentials made this structure. NEP89 quenched the two films, and PET-MAD relaxed them, and then, with every mass set to 25 u, melted the middle of the stack at 5000 K, held it at 3200 K for 4.5 ps, cooled it to 1400 K in 9 ps and then to 100 K, and relaxed it. r²SCAN at 500 eV (PAW, Γ point, dipole correction) then relaxed it for up to 12 steps, towards 0.12 eV/Å. Atoms tagged 0 stayed where the potentials put them, and those tagged 2 moved as one body. The undoped stacks' and crystalline oxides' values were calculated beforehand in the DFT code, with the same PAW files. A threshold shift is the vacuum step of a blank, which is the same stack with a layer of HfO₂, less this stack's.", "check_against_measurements": "This method missed its check: for six elements, differences between mean shifts were 0.32 V off, where 0.25 was allowed and predicting no change gives 0.44. That supports a large change's direction, and not its size. The other quantities are unchecked. Measured with Sr alone, in other stacks: the most negative of five caps of unknown dose (Kirsch et al., Applied Physics Letters, 2008), whose shifts were 0.25 to 0.6 V in size (Sivasubramani et al., VLSI Symposium 2007). No measured shift was compared for Te.", "limits": "There is no silicon channel, gate metal or fixed charge, and the layer was put at the interface by hand. The potentials have no explicit long-range electrostatics. PET-MAD's energies favour large dipoles more than r²SCAN's do, so it probably exaggerates differences between layers. The slab's free faces can set its gap. The melt's height is fixed by an assumed volume for each oxide, which the added thickness mostly repeats.", "note": "This is one small glass. Its step scatters from glass to glass by 0.6 to 1.2 V, depending on the layer, so only the mean of many is a prediction. A state's shares are as the DFT code divides it among the atoms, and another division would give other shares.", "zero_of_the_shifts": "The blank only adds HfO₂ to HfO₂, which should shift nothing, yet its vacuum step lies 0.26 ± 0.05 V from that of the stack with no layer, for an unknown cause. So the zero of these shifts is unsure by about that much, and those from the blank were mostly more negative than the measured ones.", "threshold_shift_of_all_cells_V": {"mean": -0.873, "standard_error": 0.079, "cells": 127, "mean_from_the_stack_with_no_layer": -0.61}, "r2SCAN": {"vacuum_step_hafnia_less_silica_eV": -0.513, "slab_gap_eV": 3.404, "highest_filled_state_shares": {"Si": 0.0, "O": 0.95, "Hf": 0.05, "Te": 0.0, "Sr": 0.0}, "lowest_empty_state_shares": {"Si": 0.03, "O": 0.48, "Hf": 0.0, "Te": 0.48, "Sr": 0.01}, "threshold_shift_V": -0.905, "largest_force_left_eV_per_angstrom": 0.419, "dopants": {"Sr": {"effective_coordination_number": 5.68, "oxygen_bond_angstrom": 2.57, "share_of_its_oxygens_on_Si": 0.3, "share_of_its_oxygens_on_Hf": 0.3}, "Te": {"effective_coordination_number": 3.51, "oxygen_bond_angstrom": 1.96, "share_of_its_oxygens_on_Si": 0.45, "share_of_its_oxygens_on_Hf": 0.35}}, "Si_O_Si_bridges": 41, "oxygens_on_one_Si": 14, "O_O_bonds": 0}, "structure_from_the_learned_potentials": {"cell_angstrom": [10.5, 10.5, 30.0], "elements": "Si O O Si Si Si Si O O Si Si O Si O O O O O O Si O O Si O O O O Si O Si O Si O O O O O O Si O O O Si O Si O Si Si O Si O Si Si O O Si O O O O O O O Si O Si O O O O O O O O O Hf Hf Hf O O O Hf O Hf O Hf O Hf Hf Hf O O O Hf O O Hf Hf O O Hf Hf O O O Hf O O Hf O O Hf O O O O O Hf Hf O O Hf O O Hf O O Hf Hf O O O O O O O O O O O Hf O O O O O O Te Te O Te O O O O Te O O O Sr O Te O O Sr Te", "tags": "0001100000110101011101100110010111110111010011111000110111100100101010101212122222122221221121121121212111221112112121221122122221112112112111221111111111111111111111", "positions_angstrom": [[0.76, 0.581, 6.03], [4.452, 4.374, 8.196], [8.65, 3.185, 6.919], [3.715, 3.655, 12.204], [8.828, 4.037, 10.55], [4.683, 7.5, 6.73], [5.706, 1.906, 6.123], [0.191, 9.733, 6.737], [2.17, 0.05, 5.378], [8.631, 1.666, 6.33], [8.398, 6.92, 10.75], [4.302, 7.784, 10.612], [9.533, 9.768, 7.88], [1.837, 9.219, 17.617], [4.379, 6.017, 6.117], [0.827, 5.745, 14.55], [1.183, 1.844, 6.956], [10.379, 1.664, 13.674], [9.908, 3.32, 11.552], [9.428, 2.081, 12.485], [5.341, 3.475, 5.858], [5.425, 10.053, 9.654], [5.913, 9.987, 13.737], [3.704, 10.429, 7.633], [3.813, 7.754, 8.086], [3.432, 10.138, 11.426], [9.903, 7.25, 10.229], [9.352, 4.511, 7.523], [2.787, 3.875, 6.219], [1.889, 6.031, 13.348], [4.206, 8.718, 5.739], [9.113, 9.876, 17.419], [10.138, 9.978, 9.345], [1.867, 2.906, 15.112], [7.465, 3.156, 10.498], [5.726, 9.284, 12.251], [7.197, 1.58, 5.58], [1.971, 10.233, 15.202], [3.245, 4.352, 9.265], [8.055, 7.894, 12.008], [8.646, 0.603, 7.573], [3.924, 4.017, 10.662], [1.56, 3.396, 7.167], [2.054, 3.38, 8.712], [3.186, 7.369, 9.496], [2.825, 4.77, 12.926], [0.726, 7.806, 10.96], [2.874, 1.089, 10.991], [1.833, 8.178, 9.845], [7.62, 7.162, 7.878], [9.89, 1.242, 5.337], [4.726, 0.668, 8.663], [4.757, 9.303, 10.98], [3.075, 2.166, 12.193], [8.622, 8.436, 7.875], [0.017, 0.016, 10.798], [7.349, 6.985, 9.492], [1.303, 0.985, 10.678], [3.791, 1.518, 9.706], [9.582, 4.357, 9.119], [0.354, 4.46, 6.888], [0.357, 9.205, 11.714], [4.675, 0.869, 5.403], [4.265, 4.461, 6.572], [9.273, 0.792, 11.477], [3.661, 10.243, 6.008], [2.676, 5.847, 9.471], [8.454, 5.859, 7.294], [1.246, 6.726, 12.045], [5.608, 1.663, 7.74], [8.415, 5.416, 11.3], [6.298, 7.531, 6.991], [1.43, 1.757, 17.277], [6.674, 1.546, 24.661], [2.567, 5.074, 20.839], [5.236, 1.545, 23.135], [8.788, 10.316, 20.533], [10.492, 5.04, 23.131], [6.349, 10.294, 22.848], [9.119, 5.039, 24.599], [3.823, 6.8, 22.656], [10.486, 1.544, 23.132], [10.11, 10.192, 18.815], [5.234, 8.546, 23.141], [3.821, 10.298, 22.652], [7.822, 10.293, 24.233], [9.081, 3.285, 22.648], [3.684, 6.773, 20.496], [7.824, 6.793, 24.233], [7.825, 3.29, 24.231], [7.75, 6.96, 14.669], [3.394, 5.247, 15.985], [3.863, 8.55, 24.613], [0.814, 1.588, 19.204], [7.723, 5.024, 20.63], [9.074, 6.795, 22.648], [8.886, 6.788, 20.494], [1.152, 8.47, 19.36], [1.422, 8.545, 24.66], [5.067, 6.85, 18.969], [2.572, 6.795, 24.237], [3.884, 3.415, 20.496], [6.358, 3.293, 22.84], [2.175, 3.043, 19.496], [7.588, 6.844, 18.808], [8.708, 3.202, 20.503], [1.108, 3.292, 22.84], [6.68, 5.041, 24.661], [3.862, 10.206, 20.503], [8.916, 3.718, 16.12], [10.29, 6.744, 19.001], [2.574, 3.292, 24.234], [10.24, 1.456, 20.98], [7.728, 1.456, 20.517], [1.101, 6.794, 22.847], [10.246, 5.12, 21.028], [1.099, 10.296, 22.846], [1.073, 4.992, 19.476], [2.57, 10.296, 24.237], [9.115, 8.545, 24.603], [5.069, 9.261, 14.868], [6.307, 8.503, 19.23], [3.865, 1.545, 24.609], [3.83, 3.291, 22.652], [6.261, 5.159, 19.145], [6.35, 6.796, 22.849], [1.428, 5.042, 24.66], [10.486, 8.545, 23.133], [5.241, 5.042, 23.136], [9.364, 8.537, 16.589], [2.244, 6.72, 18.981], [2.08, 0.216, 19.834], [9.071, 10.295, 22.646], [10.16, 3.335, 19.136], [4.64, 1.553, 20.948], [6.675, 8.544, 24.663], [5.108, 8.512, 21.003], [7.709, 8.592, 20.715], [1.422, 1.548, 24.662], [10.259, 8.55, 20.949], [0.647, 1.221, 15.437], [4.793, 3.822, 18.805], [3.868, 5.044, 24.605], [9.115, 1.54, 24.606], [6.55, 5.037, 16.848], [5.722, 1.082, 13.587], [7.914, 2.419, 13.075], [2.628, 3.412, 16.751], [7.277, 3.242, 16.764], [7.729, 9.83, 18.335], [6.372, 2.169, 11.986], [4.795, 9.78, 18.774], [2.851, 7.077, 14.197], [2.585, 8.473, 20.749], [5.275, 3.6, 12.778], [2.085, 6.638, 16.028], [3.684, 7.864, 16.488], [7.554, 9.766, 14.025], [7.558, 3.501, 18.652], [9.059, 6.154, 16.778], [5.102, 5.108, 20.994], [3.322, 9.76, 16.542], [1.288, 4.661, 17.346], [9.485, 0.654, 16.476], [5.351, 6.706, 15.12], [8.709, 8.285, 13.825]]}, "structure_after_r2SCAN": {"cell_angstrom": [10.5, 10.5, 30.0], "elements": "Si O O Si Si Si Si O O Si Si O Si O O O O O O Si O O Si O O O O Si O Si O Si O O O O O O Si O O O Si O Si O Si Si O Si O Si Si O O Si O O O O O O O Si O Si O O O O O O O O O Hf Hf Hf O O O Hf O Hf O Hf O Hf Hf Hf O O O Hf O O Hf Hf O O Hf Hf O O O Hf O O Hf O O Hf O O O O O Hf Hf O O Hf O O Hf O O Hf Hf O O O O O O O O O O O Hf O O O O O O Te Te O Te O O O O Te O O O Sr O Te O O Sr Te", "tags": "0001100000110101011101100110010111110111010011111000110111100100101010101212122222122221221121121121212111221112112121221122122221112112112111221111111111111111111111", "positions_angstrom": [[0.76, 0.581, 6.03], [4.452, 4.374, 8.196], [8.65, 3.185, 6.919], [3.757, 3.569, 12.199], [8.865, 4.032, 10.558], [4.683, 7.5, 6.73], [5.706, 1.906, 6.123], [0.191, 9.733, 6.737], [2.17, 0.05, 5.378], [8.631, 1.666, 6.33], [8.452, 6.913, 10.768], [4.411, 7.747, 10.588], [9.533, 9.768, 7.88], [2.204, 8.461, 16.976], [4.379, 6.017, 6.117], [0.821, 5.668, 14.461], [1.183, 1.844, 6.956], [10.586, 1.567, 13.512], [9.979, 3.307, 11.51], [9.541, 2.055, 12.439], [5.341, 3.475, 5.858], [5.478, 10.037, 9.57], [6.08, 9.886, 13.614], [3.704, 10.429, 7.633], [3.813, 7.754, 8.086], [3.548, 10.064, 11.41], [9.969, 7.194, 10.224], [9.352, 4.511, 7.523], [2.787, 3.875, 6.219], [1.917, 5.946, 13.351], [4.206, 8.718, 5.739], [9.619, 9.524, 17.108], [10.174, 9.967, 9.324], [2.386, 2.628, 14.794], [7.504, 3.13, 10.535], [5.974, 9.345, 12.07], [7.197, 1.58, 5.58], [2.35, 9.999, 14.82], [3.27, 4.317, 9.291], [8.155, 7.859, 12.035], [8.646, 0.603, 7.573], [3.996, 3.908, 10.648], [1.56, 3.396, 7.167], [2.054, 3.38, 8.712], [3.24, 7.346, 9.518], [2.791, 4.66, 12.815], [0.783, 7.774, 10.963], [2.937, 0.998, 11.0], [1.895, 8.166, 9.85], [7.62, 7.162, 7.878], [9.89, 1.242, 5.337], [4.726, 0.668, 8.663], [4.877, 9.273, 10.906], [3.206, 2.048, 12.2], [8.622, 8.436, 7.875], [0.054, -0.022, 10.786], [7.395, 6.968, 9.495], [1.365, 0.919, 10.7], [3.795, 1.485, 9.702], [9.582, 4.357, 9.119], [0.354, 4.46, 6.888], [0.391, 9.176, 11.697], [4.675, 0.869, 5.403], [4.265, 4.461, 6.572], [9.304, 0.781, 11.424], [3.661, 10.243, 6.008], [2.744, 5.82, 9.537], [8.454, 5.859, 7.294], [1.365, 6.743, 12.046], [5.608, 1.663, 7.74], [8.438, 5.396, 11.306], [6.298, 7.531, 6.991], [2.036, 1.324, 16.924], [7.352, 1.033, 24.3], [3.234, 4.579, 20.451], [5.914, 1.032, 22.774], [9.425, 9.822, 20.196], [11.169, 4.527, 22.77], [7.026, 9.781, 22.488], [9.796, 4.526, 24.238], [4.5, 6.287, 22.295], [11.164, 1.031, 22.771], [10.722, 9.656, 18.419], [5.911, 8.033, 22.78], [4.498, 9.785, 22.292], [8.499, 9.78, 23.872], [9.758, 2.772, 22.287], [4.352, 6.269, 20.146], [8.502, 6.279, 23.873], [8.502, 2.776, 23.87], [8.072, 6.709, 14.565], [3.99, 4.818, 15.728], [4.54, 8.037, 24.252], [1.476, 1.076, 18.844], [8.37, 4.535, 20.255], [9.752, 6.282, 22.288], [9.538, 6.291, 20.121], [1.804, 8.017, 19.01], [2.1, 8.032, 24.299], [5.715, 6.341, 18.614], [3.249, 6.282, 23.877], [4.566, 2.892, 20.146], [7.035, 2.78, 22.479], [2.832, 2.436, 19.272], [8.241, 6.357, 18.443], [9.368, 2.73, 20.164], [1.785, 2.779, 22.479], [7.357, 4.528, 24.3], [4.505, 9.688, 20.118], [9.6, 3.193, 15.819], [10.957, 6.231, 18.634], [3.251, 2.779, 23.874], [10.938, 0.882, 20.612], [8.402, 0.984, 20.235], [1.778, 6.281, 22.486], [10.878, 4.602, 20.673], [1.776, 9.782, 22.486], [1.716, 4.475, 19.143], [3.247, 9.783, 23.876], [9.792, 8.031, 24.243], [4.972, 9.103, 14.49], [6.944, 8.002, 18.9], [4.542, 1.032, 24.249], [4.507, 2.778, 22.291], [6.912, 4.653, 18.764], [7.027, 6.282, 22.489], [2.105, 4.529, 24.3], [11.163, 8.032, 22.772], [5.918, 4.529, 22.776], [9.613, 8.253, 16.111], [2.928, 6.25, 18.575], [2.739, -0.459, 19.215], [9.748, 9.782, 22.286], [10.821, 2.812, 18.809], [5.278, 1.027, 20.583], [7.352, 8.031, 24.302], [5.757, 8.008, 20.644], [8.369, 8.077, 20.379], [2.1, 1.035, 24.301], [10.928, 8.051, 20.569], [1.084, 1.029, 15.139], [5.442, 3.306, 18.437], [4.546, 4.53, 24.244], [9.792, 1.026, 24.245], [7.196, 4.465, 16.454], [5.932, 0.996, 13.61], [8.036, 2.412, 13.076], [3.311, 2.975, 16.379], [7.955, 2.694, 16.425], [8.312, 9.452, 18.099], [6.471, 2.149, 12.013], [5.485, 9.312, 18.455], [3.075, 6.807, 14.164], [3.234, 7.956, 20.405], [5.332, 3.573, 12.812], [2.757, 6.315, 16.097], [4.349, 7.455, 16.229], [7.579, 9.487, 14.206], [8.218, 2.981, 18.3], [9.681, 5.671, 16.321], [5.773, 4.602, 20.625], [3.711, 9.388, 16.072], [1.992, 4.073, 17.132], [9.983, 0.34, 16.236], [5.79, 6.004, 14.645], [8.943, 8.172, 13.906]]}, "run_times": ["melt and quench of 2 cells with the learned potential PET-MAD, 64 runs (166 atoms): 2,461 to 4,590 s each on 4 vCPUs (AMD EPYC, Intel Xeon).", "r²SCAN relaxation, 128 runs (166 atoms): 135 to 1,340 s each on 16 vCPUs (AMD EPYC, Intel Xeon).", "HSE06 single point, 3 runs (166 atoms): 553 to 999 s each on 16 vCPUs (AMD EPYC, Intel Xeon)."]}